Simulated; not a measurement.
{"formula": "Cs3Rb2OsO6", "space_group": "C2/m", "property": "relaxed structure and formation energy", "method": {"name": "r²SCAN", "program": "dft", "known_error": "On oxides and halides in our tests, it missed measured formation enthalpies by 0.07 eV per atom and volumes by 1% on average. Its competing phases and elements may have used any of our builds. Put on one zero, their energies agreed within 0.13 meV per atom in nine of ten, but about one magnetic run in fifty ended in another state."}, "notes": ["A learned potential took the relaxation's first steps, and DFT finished it. No distortion of lower symmetry was looked for, except any that an order of spins or orbitals brings, so the crystal may be unstable against one.", "The values with spin–orbit coupling rest on a further run, with no atom moved and the spins started along c. All the others leave it out.", "The hull is built from a list of measured and predicted phases of these elements, in the same method. Most of those were relaxed by a learned potential and then loosely by DFT, which in a few left the potential's cell as it was.", "In our tests the cohesive energies of 22 transition metals missed by 0.4 eV per atom on average, and a compound carries its elements' errors in proportion.", "A label such as Cs1 counts that element's sites, in the structure's order.", "The formation energy is relative to bcc Cs, bcc Rb, hcp Os and O₂ molecules.", "Our list of phases has no other structure of this formula, so none was compared.", "The magnetic orders were compared without spin–orbit coupling, which is strong on Os, and can change which is lowest.", "r²SCAN can choose the wrong magnetic order, or give one to a crystal that really has none."], "caution": "Some of these results are doubtful; see the notes after them.", "values": {"formation_energy_eV_per_atom": -1.474, "energy_above_hull_meV_per_atom": 6, "cohesive_energy_eV_per_atom": 3.87, "band_gap_eV": 0.15, "gap_is_direct": false, "least_direct_gap_eV": 0.2, "density_g_per_cm3": 5.77, "volume_Å3_per_atom": 20.52, "magnetic_order": "ferromagnetic", "kind_of_order_is_decided_in_this_method": false, "net_moment_μB_per_formula_unit": 1.0, "formation_energy_with_spin_orbit_eV_per_atom": -1.478, "band_gap_with_spin_orbit_eV": 0.15, "dimensions_of_bonding": 3, "is_polar": false, "nearest_neighbours_Å": {"Os–O": 1.9, "Cs–O": 2.84, "Rb–O": 2.85}, "neighbours": {"Cs1": "6 O (4 at 2.87 and 2 at 3.53 Å)", "Cs2": "6 O (2 at 2.84, 2 at 2.88 and 2 at 3.57 Å)", "Rb": "6 O (2 at 2.85, 2 at 2.86 and 2 at 2.88 Å)", "Os": "6 O (4 at 1.90 and 2 at 1.94 Å) [OsO₆ octahedron]", "O1": "1 Os at 1.94 Å, 3 Cs (2 at 2.84 and 1 at 3.53 Å) and 2 Rb at 2.88 Å", "O2": "1 Os at 1.90 Å, 2 Rb at 2.85 and 2.86 Å and 3 Cs (1 at 2.87, 1 at 2.88 and 1 at 3.57 Å)"}, "shortest_distances_of_other_pairs_Å": {"Cs–Cs": 3.86, "Cs–Rb": 3.86, "Rb–Rb": 3.87, "Cs–Os": 3.87, "Rb–Os": 3.87}, "lowest_mixture_of_other_formulas": [{"formula": "Cs4OsO6", "space_group": "R-3c", "share_of_atoms": 0.458, "formation_energy_eV_per_atom": -1.541, "structure_is_from": "Alexandria"}, {"formula": "Rb4OsO5", "space_group": "P-1", "share_of_atoms": 0.417, "formation_energy_eV_per_atom": -1.523, "structure_is_by_analogy": true}, {"formula": "Cs2O", "space_group": "R-3m", "share_of_atoms": 0.125, "formation_energy_eV_per_atom": -1.115, "structure_is_from": "the Materials Project"}], "energy_above_that_mixture_meV_per_atom": 6}, "structure": {"cell": {"a": 6.722, "b": 11.611, "c": 6.688, "beta": 109.36}, "sites": [["Cs", "2a", 0, 0, 0], ["Cs", "4g", 0, 0.3322, 0], ["Rb", "4h", 0, 0.1666, 0.5], ["Os", "2d", 0, 0.5, 0.5], ["O", "4i", 0.3273, 0, 0.6816], ["O", "8j", 0.1744, 0.3845, 0.6713]], "relaxed_in": "r²SCAN", "before_relaxation": {"source": "a calculated one from the Alexandria database", "space_group": "C2/m", "cell": {"a": 6.814, "b": 11.827, "c": 6.763, "beta": 109.13}, "sites": [["Cs", "2a", 0, 0, 0], ["Cs", "4g", 0, 0.3352, 0], ["Rb", "4h", 0, 0.167, 0.5], ["Os", "2d", 0, 0.5, 0.5], ["O", "4i", 0.3271, 0, 0.6802], ["O", "8j", 0.1744, 0.3846, 0.6729]]}}, "notes_on_the_results": {"notes": ["The magnetic order is undecided, since an order that lay near or below parallel spins in rougher runs has no final run on this structure.", "A distortion to a lower symmetry strains the crystal by up to 0.4% and shifts atoms by up to 0.02 Å, which is averaged out in the structure that is given. Before that averaging, Os has 6 O (2 at 1.87, 2 at 1.93 and 2 at 1.94 Å).", "The band gap is indirect, from the zone-boundary point k = (0.5, 0.5, 0) to a point near k = (0.32, 0.32, −0.37). Both edges of the gap belong to the majority spin. The least direct gap within one spin lies at a point near k = (0.3, 0.31, −0.32). Here k is in the reciprocal axes of the conventional cell.", "Spin–orbit coupling changes the gap by at most a third, and on average narrows the direct gaps by under a third of the least one, so the bands are taken not to be inverted by it.", "Without a U, the gap in r²SCAN of a compound with moments on an open d shell can be several times too narrow."]}, "run_times": {"relaxation_and_ground_state": ["The learned potential PET-MAD, first guess at the structure, which DFT may not use (12 atoms): 14 s on 4 vCPUs (AMD EPYC).", "r²SCAN single point, 2 runs (12 atoms): 10 s (5×5×5 k-mesh, light settings) and 24 s (36 k-points, spin-polarised) on 4 vCPUs (Intel Xeon).", "r²SCAN single point, 16 runs (spin-polarised): from 6 s (12 atoms, 150 k-points, light settings) to 1.8 min (24 atoms, 224 k-points) on 16 vCPUs, summing to 7.0 min.", "r²SCAN relaxation, 2 runs (spin-polarised): 50 s (12 atoms, 180 k-points, 5 steps) and 3.7 min (24 atoms, 224 k-points, 12 steps) on 16 vCPUs (Intel Xeon).", "r²SCAN single point with band energies, 3 runs (12 atoms, spin-polarised): from 16 s (4×4×4 k-mesh, bands at 19 k-points) to 59 s (180 k-points, bands at 304 k-points) on 16 vCPUs (Intel Xeon), summing to 1.9 min.", "r²SCAN+SOC single point with band energies, 2 runs (12 atoms, 4×4×4 k-mesh): 36 s (with a search for the band edges over many further k-points) and 56 s (bands at 19 k-points) on 16 vCPUs.", "Together these used 4.1 vCPU-hours."]}}